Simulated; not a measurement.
{"formula": "AgMn4S8", "space_group": "F-43m", "property": "electric field gradients and quadrupole couplings", "method": {"name": "r²SCAN", "program": "dft", "known_error": "In our tests on 74 crystals, none a known magnet or with a U, 83 quadrupole couplings lay typically 10% from the measured ones, but small ones can be far off, and in four salts with nearly degenerate d orbitals Fe's Mössbauer splittings were mostly 1.6 to 3 times too large."}, "notes": ["The gradients are for atoms at rest. Vzz is the tensor's principal value of largest size. A coupling is the size of eQVzz/h, for the isotope's tabulated quadrupole moment Q (Stone, IAEA, INDC(NDS)-0833, 2021). A site's number counts its element's sites in the structure's order.", "The gradients are those of the magnetic state, whose order, uneven filling of the orbitals or slight distortion can give a site a gradient or an asymmetry that the structure's symmetry forbids. Where it makes a site's atoms differ, the largest is given. An NQR line leaves out the hyperfine field of that order, which would split it.", "The remaining notes are on the crystal's structure and ground state.", "Without a U, r²SCAN can turn an insulating sulfide or selenide with moments into a metal, as r²SCAN did GaV₄S₈ in our tests, though most such metals had no gap in HSE06 either.", "r²SCAN can give a metal moments that are too large, or that the real one lacks, and can choose the wrong order."], "caution": "Some of these results are doubtful; see the notes after them.", "values": {"sites": {"Ag": {"Vzz_1e21_V_per_m2": 0.0}, "Mn": {"Vzz_1e21_V_per_m2": -0.92, "asymmetry": 0.0, "Vzz_axis": "along ⟨111⟩", "isotope": "55Mn", "quadrupole_coupling_size_MHz": 7.36, "highest_NQR_line_MHz": 2.21}, "S1": {"Vzz_1e21_V_per_m2": -0.85, "asymmetry": 0.0, "isotope": "33S", "quadrupole_coupling_size_MHz": 1.43, "highest_NQR_line_MHz": 0.713}, "S2": {"Vzz_1e21_V_per_m2": -0.98, "asymmetry": 0.0, "isotope": "33S", "quadrupole_coupling_size_MHz": 1.64, "highest_NQR_line_MHz": 0.821}}}, "structure": {"cell": {"a": 9.974}, "sites": [["Ag", "4a", 0, 0, 0], ["Mn", "16e", 0.3788, 0.3788, 0.3788], ["S", "16e", 0.1393, 0.1393, 0.1393], ["S", "16e", 0.6163, 0.6163, 0.6163]], "relaxed_in": "r²SCAN", "starting_structure": "a calculated one from the Alexandria database"}, "ground_state": {"method": "r²SCAN", "program": "dft", "energy_above_hull_meV_per_atom": 20, "magnetic_order": "ferromagnetic"}, "notes_on_the_results": {"notes": ["Among the atoms of Mn, Vzz lies along 4 different directions.", "By Löwdin's projections, Mn's d orbitals hold 5.35 electrons, and dxy + dx²−y² − (dxz + dyz)/2 − dz² is −0.02, with z along the axis of Vzz. These counts move charge from anions to cations, so they compare only between sites with like neighbours, and to about 0.03 electron. A positive imbalance makes Vzz more positive, but uneven p orbitals, which aren't counted, often outweigh it.", "At S1 and S2, a coarser mesh of k-points may change the gradient by up to a quarter, or by 0.04 × 10²¹ V/m² where it is small."]}, "run_times": {"this_property": ["r²SCAN single point with electric field gradients (13 atoms, 9×9×9 k-mesh, spin-polarised): 26 s on 16 vCPUs (AMD EPYC).", "r²SCAN single point with electric field gradients (13 atoms, 7×7×7 k-mesh, spin-polarised): 60 s on 4 vCPUs (AMD EPYC).", "r²SCAN single point (13 atoms, 432 k-points, spin-polarised): 80 s on 4 vCPUs (AMD EPYC).", "Together these used 16 vCPU-minutes."]}}